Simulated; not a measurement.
{"formula": "C12H12N8NiO", "space_group": "P-1", "property": "magnetic ground state among collinear orders", "method": {"name": "r²SCAN+rVV10", "program": "dft", "known_error": "On insulators without a U in our tests, it told rightly whether a magnet has a net moment or is an antiferromagnet in 124 of 135, missed measured ordered moments by 0.4 μB on average, and gave an order to 9 of 22 that really have none. Its competing phases and elements may have used any of our builds. Put on one zero, their energies agreed within 0.13 meV per atom in nine of ten, but about one magnetic run in fifty ended in another state."}, "notes": ["The moments are spins alone, and a site's is that within a sphere whose radius is about 0.4 of its atom's shortest bond.", "A label such as Ni1 counts that element's sites, in the structure's order.", "Without a U, the gap in r²SCAN+rVV10 of a compound with moments on an open d shell can be several times too narrow."], "caution": "Some of these results are doubtful; see the notes after them.", "values": {"magnetic_order": "ferromagnetic", "kind_of_order_is_decided_in_this_method": false, "net_moment_μB_per_formula_unit": 1.0, "magnetisation_T": 0.033, "site_moments_μB": {"Ni1": 1.63, "N2": 0.04, "N3": 0.04, "N5": 0.04}}, "structure": {"cell": {"a": 8.364, "b": 8.521, "c": 10.553, "alpha": 76.56, "beta": 75.01, "gamma": 89.09}, "sites": [["Ni", "1a", 0, 0, 0], ["Ni", "1b", 0, 0, 0.5], ["C", "2i", 0.0273, 0.5952, 0.3014], ["C", "2i", 0.1419, 0.1684, 0.4859], ["C", "2i", 0.1598, 0.2106, 0.1483], ["C", "2i", 0.1489, 0.8498, 0.5419], ["C", "2i", 0.1874, 0.6504, 0.2829], ["C", "2i", 0.2092, 0.795, 0.1834], ["C", "2i", 0.2046, 0.2931, 0.7998], ["C", "2i", 0.2788, 0.3385, 0.1113], ["C", "2i", 0.3054, 0.3941, 0.9737], ["C", "2i", 0.3251, 0.8955, 0.81], ["C", "2i", 0.4307, 0.135, 0.6859], ["C", "2i", 0.461, 0.9729, 0.7064], ["O", "2i", 0.4685, 0.5672, 0.6759], ["N", "2i", 0.0383, 0.2956, 0.7843], ["N", "2i", 0.0719, 0.8276, 0.1427], ["N", "2i", 0.1155, 0.1884, 0.0413], ["N", "2i", 0.2032, 0.3029, 0.9355], ["N", "2i", 0.2182, 1.0021, 0.8512], ["N", "2i", 0.2294, 0.2792, 0.4723], ["N", "2i", 0.2361, 0.7485, 0.572], ["N", "2i", 0.2838, 0.1479, 0.7735], ["H", "2i", 0.0446, 0.5104, 0.6325], ["H", "2i", 0.1038, 0.1342, 0.2468], ["H", "2i", 0.275, 0.5945, 0.336], ["H", "2i", 0.2792, 0.3959, 0.7287], ["H", "2i", 0.3165, 0.8774, 0.1396], ["H", "2i", 0.2984, 0.7684, 0.8552], ["H", "2i", 0.3357, 0.3836, 0.1773], ["H", "2i", 0.3864, 0.4872, 0.898], ["H", "2i", 0.3896, 0.6366, 0.6372], ["H", "2i", 0.4231, 0.3869, 0.3816], ["H", "2i", 0.4355, 0.0821, 0.3486], ["H", "2i", 0.499, 0.24, 0.6161]], "relaxed_in": "r²SCAN+rVV10", "starting_structure": "a measured one from the Crystallography Open Database"}, "ground_state": {"method": "r²SCAN+rVV10", "program": "dft", "energy_above_hull_meV_per_atom": 270}, "notes_on_the_results": {"notes": ["Its volume ends 5% smaller than in the measured structure from which it began. The calculation leaves out thermal and zero-point expansion.", "The magnetic order is undecided, since the lowest states are too close to rank with confidence. One of them has opposed spins and no net moment, and the values are for another. The spins lie 8.4 Å or more apart and hardly couple, so they would be paramagnetic at all but the lowest temperatures.", "This is the lowest state found from nine collinear starts. With the full k-points, and relaxed only where that promised a gain, the best other state, in which the share of Ni1–Ni1 pairs that are opposed is all at 8.36 Å, none at 8.52 Å and all at 10.55 Å, lies within 0.1 meV per magnetic atom of it. The atoms that count as magnetic here are half of the Ni.", "Removing the spin costs 1.9 eV with no atom moved, so that wasn't relaxed."]}}